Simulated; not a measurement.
{"material": "amorphous SiO₂/largely crystalline HfO₂ with an oxide layer of 75% Y and 25% La", "family": "dipole layers between amorphous silica and largely crystalline hafnia", "design": {"dopant": "Y", "codopant": "La", "share": 25}, "added_cations_1e14_per_cm2": {"La": 1.81, "Y": 5.44}, "method": "Learned potentials made this structure. NEP89 quenched the two films, and PET-MAD relaxed them, and then, with every mass set to 25 u, melted the middle of the stack at 5000 K, held it at 3200 K for 4.5 ps, cooled it to 1400 K in 9 ps and then to 100 K, and relaxed it. r²SCAN at 500 eV (PAW, Γ point, dipole correction) then relaxed it for up to 12 steps, towards 0.12 eV/Å. Atoms tagged 0 stayed where the potentials put them, and those tagged 2 moved as one body. The undoped stacks' and crystalline oxides' values were calculated beforehand in the DFT code, with the same PAW files. A threshold shift is the vacuum step of a blank, which is the same stack with a layer of HfO₂, less this stack's.", "check_against_measurements": "This method missed its check: for six elements, differences between mean shifts were 0.32 V off, where 0.25 was allowed and predicting no change gives 0.44. That supports a large change's direction, and not its size. The other quantities are unchecked. Measured with Y alone, in other stacks: −0.14 V for 0.1 nm of its oxide, and −0.22 V for 0.7 nm (Zheng et al., IEEE Transactions on Electron Devices, 2022).", "limits": "There is no silicon channel, gate metal or fixed charge, and the layer was put at the interface by hand. The potentials have no explicit long-range electrostatics. PET-MAD's energies favour large dipoles more than r²SCAN's do, so it probably exaggerates differences between layers. The slab's free faces can set its gap. The melt's height is fixed by an assumed volume for each oxide, which the added thickness mostly repeats.", "note": "This is one small glass. Its step scatters from glass to glass by 0.6 to 1.2 V, depending on the layer, so only the mean of many is a prediction. A state's shares are as the DFT code divides it among the atoms, and another division would give other shares.", "zero_of_the_shifts": "The blank only adds HfO₂ to HfO₂, which should shift nothing, yet its vacuum step lies 0.26 ± 0.05 V from that of the stack with no layer, for an unknown cause. So the zero of these shifts is unsure by about that much, and those from the blank were mostly more negative than the measured ones.", "threshold_shift_of_all_cells_V": {"mean": -0.357, "standard_error": 0.072, "cells": 128, "mean_from_the_stack_with_no_layer": -0.092}, "r2SCAN": {"vacuum_step_hafnia_less_silica_eV": -0.358, "slab_gap_eV": 4.203, "highest_filled_state_shares": {"O": 0.95, "Si": 0.0, "Hf": 0.04, "Y": 0.01, "La": 0.0}, "lowest_empty_state_shares": {"O": 0.59, "Si": 0.15, "Hf": 0.02, "Y": 0.07, "La": 0.16}, "threshold_shift_V": -1.483, "largest_force_left_eV_per_angstrom": 0.087, "dopants": {"La": {"effective_coordination_number": 5.27, "oxygen_bond_angstrom": 2.435, "share_of_its_oxygens_on_Si": 0.43, "share_of_its_oxygens_on_Hf": 0.57}, "Y": {"effective_coordination_number": 5.13, "oxygen_bond_angstrom": 2.242, "share_of_its_oxygens_on_Si": 0.29, "share_of_its_oxygens_on_Hf": 0.71}}, "Si_O_Si_bridges": 44, "oxygens_on_one_Si": 8, "O_O_bonds": 0}, "structure_from_the_learned_potentials": {"cell_angstrom": [10.5, 10.5, 30.0], "elements": "O Si O Si O O Si Si O Si O Si O O O O Si O O O O Si Si O O O Si O O O O O Si O O O O Si O O O O Si O O Si Si Si O O O Si O O Si O O O O O O Si Si O O O O O Si Si Si Si O Hf O O Hf O O O Hf Hf O O O Hf O Hf O Hf O O Hf O O O O Hf O O O O O Hf Hf O O Hf Hf O O Hf Hf O Hf O O Hf O O O O O O O O Hf O Hf O Hf O O O O O O Hf O O O Hf Hf Hf O O O O O Y La O O O La Y Y Y Y Y O O O O", "tags": "00111000011111000101011110011001010101110110101111110011011000000000001111222222211212111121222212111111212122222222212111122221112212121111211111111111111111111111", "positions_angstrom": [[10.264, 2.8, 5.774], [2.263, 7.018, 7.318], [6.676, 3.814, 12.239], [9.657, 9.592, 13.993], [4.778, 8.531, 13.325], [3.798, 2.827, 8.563], [10.419, 5.594, 7.814], [8.931, 3.667, 6.282], [3.517, 6.931, 6.315], [6.222, 7.698, 13.238], [5.519, 1.944, 10.173], [4.226, 2.943, 10.129], [9.373, 4.13, 12.757], [7.42, 0.173, 10.649], [2.628, 7.058, 8.899], [5.298, 7.05, 8.139], [6.586, 6.3, 8.731], [0.707, 10.204, 13.885], [7.691, 7.498, 8.796], [9.194, 5.927, 10.782], [1.378, 5.684, 7.135], [1.609, 0.542, 12.802], [8.129, 9.425, 11.428], [9.169, 3.0, 10.423], [3.134, 0.09, 13.281], [4.754, 1.205, 6.622], [3.985, 2.627, 6.959], [0.851, 4.689, 16.685], [1.284, 2.11, 12.97], [5.816, 10.239, 8.592], [1.142, 0.468, 6.404], [5.012, 10.278, 11.348], [9.658, 3.0, 8.844], [6.894, 7.821, 14.673], [2.437, 2.69, 6.41], [5.838, 0.433, 13.805], [10.167, 6.987, 8.59], [5.929, 5.013, 11.513], [4.636, 4.388, 10.723], [8.971, 10.193, 12.594], [7.506, 3.908, 5.496], [3.056, 9.072, 10.39], [5.875, 0.365, 10.115], [3.308, 9.922, 7.714], [1.136, 0.164, 11.322], [5.055, 7.336, 6.552], [1.477, 9.487, 10.286], [9.057, 7.214, 9.739], [6.564, 5.83, 10.276], [0.917, 4.216, 11.232], [1.012, 7.973, 10.742], [1.973, 3.382, 12.147], [1.452, 8.335, 6.81], [1.031, 9.946, 8.81], [2.593, 7.468, 10.474], [2.993, 2.565, 11.13], [5.306, 8.948, 6.328], [2.484, 4.307, 13.34], [9.146, 8.64, 10.49], [5.923, 6.235, 5.686], [10.247, 4.506, 8.996], [1.723, 9.815, 7.389], [6.281, 4.722, 6.258], [6.855, 5.044, 7.747], [4.933, 3.802, 6.329], [8.547, 2.899, 7.665], [9.44, 5.187, 6.592], [0.447, 2.175, 8.259], [0.943, 2.064, 6.689], [4.836, 10.209, 7.286], [4.727, 10.156, 12.932], [9.793, 4.435, 11.219], [5.859, 5.332, 18.541], [1.924, 6.433, 16.684], [0.581, 6.411, 24.44], [0.576, 8.852, 24.502], [9.33, 2.464, 24.079], [2.326, 6.46, 22.482], [4.076, 6.409, 24.439], [2.328, 1.212, 22.498], [2.327, 7.706, 24.071], [9.438, 1.134, 16.629], [4.027, 0.449, 20.674], [9.327, 9.185, 22.689], [7.613, 8.57, 17.205], [5.83, 2.464, 24.079], [0.545, 0.13, 20.903], [7.81, 9.174, 19.136], [5.338, 2.58, 18.883], [2.486, 6.62, 20.4], [5.824, 6.464, 22.481], [0.324, 2.666, 20.334], [0.58, 5.047, 22.964], [2.328, 3.93, 22.682], [7.578, 8.852, 24.504], [0.578, 3.609, 24.498], [7.675, 10.441, 20.85], [9.327, 7.708, 24.072], [8.606, 5.497, 15.738], [4.061, 5.156, 20.826], [7.292, 7.586, 20.174], [9.859, 2.706, 17.812], [6.016, 10.205, 18.854], [9.172, 6.373, 20.353], [4.078, 10.299, 22.98], [2.059, 0.17, 18.762], [9.33, 6.46, 22.485], [2.107, 1.391, 20.286], [7.579, 10.3, 22.982], [5.829, 3.935, 22.685], [7.579, 1.167, 24.457], [2.328, 2.462, 24.08], [0.578, 10.299, 22.98], [9.332, 3.93, 22.68], [7.581, 5.046, 22.961], [0.581, 1.165, 24.456], [4.076, 8.851, 24.5], [9.381, 1.291, 20.384], [4.079, 1.165, 24.455], [5.707, 6.172, 12.752], [2.402, 2.981, 19.009], [7.555, 5.18, 20.886], [9.366, 0.076, 18.657], [5.829, 9.189, 22.692], [7.581, 3.609, 24.494], [5.828, 1.216, 22.498], [5.827, 7.707, 24.071], [0.56, 10.338, 16.613], [0.602, 4.076, 18.773], [2.175, 7.409, 14.877], [4.077, 5.046, 22.963], [2.327, 9.185, 22.689], [7.714, 2.377, 20.056], [9.329, 1.211, 22.499], [1.711, 8.293, 19.906], [7.576, 6.412, 24.435], [4.316, 7.588, 19.912], [0.605, 9.115, 18.401], [10.459, 7.572, 16.954], [9.329, 5.142, 18.819], [4.077, 3.608, 24.496], [5.943, 1.242, 20.195], [8.732, 7.423, 15.893], [5.789, 6.225, 20.308], [3.174, 6.596, 11.633], [2.375, 8.304, 17.447], [9.322, 2.364, 14.945], [7.455, 1.382, 16.867], [8.709, 10.223, 15.131], [10.152, 4.3, 14.904], [7.956, 2.174, 13.003], [4.306, 9.932, 16.489], [9.608, 8.132, 19.47], [3.582, 5.416, 16.19], [7.524, 3.662, 18.154], [3.991, 4.248, 18.185], [6.392, 10.143, 16.027], [3.875, 9.421, 18.751], [3.479, 6.137, 13.761], [2.367, 9.51, 15.603], [2.216, 5.641, 18.643], [7.085, 8.358, 12.033], [9.678, 8.014, 14.173], [0.6, 5.491, 20.747]]}, "structure_after_r2SCAN": {"cell_angstrom": [10.5, 10.5, 30.0], "elements": "O Si O Si O O Si Si O Si O Si O O O O Si O O O O Si Si O O O Si O O O O O Si O O O O Si O O O O Si O O Si Si Si O O O Si O O Si O O O O O O Si Si O O O O O Si Si Si Si O Hf O O Hf O O O Hf Hf O O O Hf O Hf O Hf O O Hf O O O O Hf O O O O O Hf Hf O O Hf Hf O O Hf Hf O Hf O O Hf O O O O O O O O Hf O Hf O Hf O O O O O O Hf O O O Hf Hf Hf O O O O O Y La O O O La Y Y Y Y Y O O O O", "tags": "00111000011111000101011110011001010101110110101111110011011000000000001111222222211212111121222212111111212122222222212111122221112212121111211111111111111111111111", "positions_angstrom": [[10.264, 2.8, 5.774], [2.263, 7.018, 7.318], [6.461, 3.879, 12.249], [9.534, 9.545, 13.897], [4.64, 8.62, 13.15], [3.798, 2.827, 8.563], [10.419, 5.594, 7.814], [8.931, 3.667, 6.282], [3.517, 6.931, 6.315], [6.074, 7.79, 13.07], [5.558, 2.041, 10.139], [4.208, 2.984, 10.113], [9.242, 4.188, 12.719], [7.378, 0.245, 10.602], [2.628, 7.058, 8.899], [5.298, 7.05, 8.139], [6.586, 6.3, 8.731], [0.553, 10.225, 13.757], [7.691, 7.498, 8.796], [9.184, 5.962, 10.767], [1.378, 5.684, 7.135], [1.463, 0.595, 12.712], [8.048, 9.449, 11.34], [9.155, 3.017, 10.416], [2.996, 0.15, 13.158], [4.754, 1.205, 6.622], [3.985, 2.627, 6.959], [0.693, 4.902, 16.347], [1.214, 2.163, 12.905], [5.816, 10.239, 8.592], [1.142, 0.468, 6.404], [4.891, 10.388, 11.226], [9.658, 3.0, 8.844], [6.726, 7.926, 14.503], [2.437, 2.69, 6.41], [5.705, 0.506, 13.66], [10.167, 6.987, 8.59], [5.794, 5.08, 11.47], [4.546, 4.475, 10.602], [8.82, 10.192, 12.549], [7.506, 3.908, 5.496], [2.981, 9.069, 10.429], [5.841, 0.447, 10.067], [3.308, 9.922, 7.714], [0.991, 0.201, 11.239], [5.055, 7.336, 6.552], [1.408, 9.48, 10.291], [9.061, 7.24, 9.731], [6.559, 5.827, 10.264], [0.893, 4.268, 11.276], [0.94, 7.961, 10.717], [1.992, 3.407, 12.123], [1.452, 8.335, 6.81], [1.031, 9.946, 8.81], [2.527, 7.462, 10.47], [2.974, 2.562, 11.082], [5.306, 8.948, 6.328], [2.679, 4.261, 13.255], [9.112, 8.701, 10.428], [5.923, 6.235, 5.686], [10.247, 4.506, 8.996], [1.723, 9.815, 7.389], [6.281, 4.722, 6.258], [6.855, 5.044, 7.747], [4.933, 3.802, 6.329], [8.547, 2.899, 7.665], [9.44, 5.187, 6.592], [0.447, 2.175, 8.259], [0.943, 2.064, 6.689], [4.836, 10.209, 7.286], [4.584, 10.24, 12.803], [9.772, 4.479, 11.233], [5.65, 5.513, 18.229], [1.684, 6.663, 16.415], [0.337, 6.598, 24.124], [0.332, 9.04, 24.186], [9.087, 2.652, 23.763], [2.083, 6.648, 22.166], [3.833, 6.597, 24.123], [2.084, 1.4, 22.182], [2.083, 7.894, 23.755], [9.227, 1.197, 16.353], [3.799, 0.648, 20.357], [9.084, 9.372, 22.373], [7.345, 8.608, 17.036], [5.586, 2.652, 23.764], [0.314, 0.31, 20.574], [7.587, 9.313, 18.902], [5.099, 2.762, 18.555], [2.255, 6.787, 20.103], [5.581, 6.652, 22.165], [0.013, 2.809, 19.842], [0.336, 5.235, 22.648], [2.084, 4.118, 22.366], [7.335, 9.04, 24.188], [0.335, 3.797, 24.182], [7.424, 10.621, 20.555], [9.084, 7.896, 23.756], [8.25, 5.559, 15.694], [3.826, 5.317, 20.494], [7.068, 7.749, 19.94], [9.67, 3.007, 17.142], [5.819, 10.393, 18.542], [8.944, 6.52, 20.055], [3.834, 10.487, 22.664], [1.867, 0.36, 18.469], [9.087, 6.648, 22.169], [1.871, 1.582, 19.963], [7.336, 10.488, 22.666], [5.586, 4.123, 22.369], [7.336, 1.355, 24.141], [2.085, 2.65, 23.764], [0.334, 10.487, 22.665], [9.088, 4.118, 22.364], [7.338, 5.234, 22.645], [0.338, 1.353, 24.14], [3.832, 9.038, 24.184], [9.118, 1.436, 20.115], [3.836, 1.352, 24.139], [5.577, 6.264, 12.653], [2.17, 3.17, 18.702], [7.324, 5.331, 20.564], [9.133, 0.25, 18.37], [5.586, 9.376, 22.376], [7.338, 3.797, 24.179], [5.585, 1.404, 22.182], [5.584, 7.894, 23.755], [0.403, 10.497, 16.402], [0.382, 4.266, 18.39], [2.033, 7.595, 14.647], [3.834, 5.234, 22.647], [2.083, 9.373, 22.373], [7.493, 2.533, 19.684], [9.085, 1.399, 22.183], [1.524, 8.496, 19.672], [7.333, 6.6, 24.119], [4.091, 7.733, 19.601], [0.398, 9.306, 18.19], [10.243, 7.714, 16.74], [9.117, 5.297, 18.511], [3.834, 3.795, 24.18], [5.714, 1.436, 19.862], [8.486, 7.51, 15.731], [5.566, 6.386, 20.003], [3.099, 6.558, 11.588], [2.158, 8.479, 17.232], [9.117, 2.181, 14.549], [7.256, 1.518, 16.579], [8.588, 10.04, 15.108], [9.737, 4.225, 14.946], [7.788, 2.163, 12.69], [4.128, 10.059, 16.284], [9.39, 8.306, 19.227], [3.392, 5.632, 15.977], [7.281, 3.861, 17.804], [3.762, 4.446, 17.918], [6.199, 10.246, 15.865], [3.673, 9.591, 18.509], [3.403, 6.196, 13.74], [2.214, 9.682, 15.422], [1.945, 5.816, 18.355], [6.945, 8.396, 11.843], [9.52, 7.958, 13.973], [0.364, 5.662, 20.451]]}, "run_times": ["melt and quench of 2 cells with the learned potential PET-MAD, 64 runs (164 atoms): 2,254 to 5,238 s each on 4 vCPUs (AMD EPYC, Intel Xeon).", "r²SCAN relaxation, 128 runs (164 atoms): 128 to 759 s each on 16 vCPUs (AMD EPYC, Intel Xeon).", "HSE06 single point, 4 runs (164 atoms): 476 to 512 s each on 16 vCPUs (AMD EPYC)."]}